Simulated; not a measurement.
{"formula": "Cd3TeSe2", "space_group": "Fdd2", "property": "phonon spectrum", "method": {"name": "harmonic phonons by finite displacements in r²SCAN+rVV10", "program": "The DFT code for the forces and phonopy 4.13 for the interpolation, with our own scripts for the force constants and sums", "known_error": "In our tests of r²SCAN on insulators without moments, the highest optical frequency at Γ, without any longitudinal shift, was typically 1.3% from the measured one (91 crystals) and the entropy at 298 K 1.2% (62), with nine in ten within about 6 and 4%, but one soft polar mode was 30% too low."}, "notes": ["The force constants are from frozen waves at 5 distinct wavevectors, on a superlattice that is at least 15 Å across.", "The LO–TO splitting is from Born charges and ε∞ found by perturbation theory with r²SCAN.", "The optical frequencies at Γ are without the shift of the longitudinal modes.", "The sums over the modes are given whether or not the crystal survives to each temperature, and leave out anharmonicity and thermal expansion.", "An instability between the calculated wavevectors could be missed, as could a weak one to a uniform strain.", "The Debye temperature is that of a Debye spectrum with the same mean frequency, and can lie far from the usual one, which rests on the sound waves.", "The dispersion's lines are in the reciprocal axes of the conventional cell, and run from Γ up to the wave that doubles the primitive cell. A point with * is interpolated, which is least sure for the lowest branches, and can make a real mode imaginary. At ζ = 0 the longitudinal modes have their shift for that direction.", "Wavevectors q are in the reciprocal axes of the conventional cell. After ≡ comes the shortest equivalent one.", "The values leave out spin–orbit coupling.", "The remaining notes are on the crystal's structure and ground state.", "Without spin–orbit coupling, a narrow gap in r²SCAN+rVV10 of a compound of Sb, Te, Hg or Tl can be too wide as well as too narrow.", "With spin–orbit coupling a gap in r²SCAN+rVV10 is usually too narrow, so it needn't be nearer the real one than the gap without."], "caution": "The crystal's structure or ground state is in some doubt; see the notes after the results.", "structure": {"cell": {"a": 8.821, "b": 26.462, "c": 12.468}, "sites": [["Cd", "16b", 0.0005, 0.2442, 0], ["Cd", "16b", 0.0106, 0.0804, 0.5064], ["Cd", "16b", 0.0111, 0.418, 0.5096], ["Te", "16b", 0.0012, 0.3309, 0.1297], ["Se", "8a", 0, 0, 0.1314], ["Se", "8a", 0, 0, 0.6313], ["Se", "16b", 0.0002, 0.1649, 0.13]], "relaxed_in": "r²SCAN+rVV10", "starting_structure": "a calculated one from the Alexandria database"}, "values": {"has_imaginary_modes": false, "highest_frequency_cm-1": 200, "optical_frequencies_at_gamma_cm-1": [26, 27, 34, 34, 34, 35, 36, 37, 37, 39, 40, 42, 44, 45, 45, 46, 47, 47, 54, 55, 57, 58, 78, 80, 113, 113, 114, 115, 119, 122, 125, 127, 138, 140, 143, 145, 146, 146, 147, 148, 151, 151, 151, 152, 156, 164, 167, 169, 169, 171, 171, 172, 172, 173, 175, 175, 178, 179, 180, 181, 182, 182, 182, 186, 187, 188, 189, 190, 196], "highest_longitudinal_frequency_at_gamma_cm-1": 200, "frequencies_at_zone_boundary_cm-1": {"q = (0, 1, 0)": [14, 14, 23, 23, 29, 29, 30, 30, 34, 34, 37, 37, 42, 42, 43, 43, 45, 45, 48, 48, 53, 53, 55, 55, 55, 55, 103, 103, 117, 117, 118, 118, 120, 120, 133, 133, 144, 144, 145, 145, 147, 147, 148, 148, 151, 151, 155, 155, 167, 167, 167, 167, 173, 173, 173, 173, 175, 175, 178, 178, 180, 180, 181, 181, 184, 184, 187, 187, 189, 189, 199, 199], "q = (1/2, 1/2, 1/2)": [25, 27, 30, 31, 33, 35, 35, 37, 38, 38, 39, 40, 42, 43, 43, 44, 48, 49, 51, 52, 54, 54, 55, 57, 79, 81, 88, 91, 107, 108, 114, 115, 116, 118, 120, 121, 144, 146, 147, 148, 148, 149, 150, 150, 152, 153, 154, 156, 167, 169, 171, 172, 172, 172, 173, 174, 176, 176, 177, 178, 182, 184, 184, 185, 185, 186, 186, 188, 188, 190, 190, 193], "q = (1, 0, 0) ≡ (0, 1, 1)": [29, 29, 29, 29, 32, 32, 34, 34, 36, 36, 38, 38, 39, 39, 40, 40, 42, 42, 42, 42, 43, 43, 53, 53, 89, 89, 91, 91, 103, 103, 118, 118, 123, 123, 125, 125, 147, 147, 148, 148, 150, 150, 150, 150, 152, 152, 155, 155, 171, 171, 171, 171, 173, 173, 174, 174, 175, 175, 177, 177, 180, 180, 181, 181, 184, 184, 187, 187, 188, 188, 191, 191], "q = (0, 0, 1)": [30, 30, 31, 31, 33, 33, 34, 34, 35, 35, 36, 36, 38, 38, 38, 38, 41, 41, 42, 42, 48, 48, 51, 51, 84, 84, 107, 107, 108, 108, 108, 108, 108, 108, 137, 137, 145, 145, 149, 149, 150, 150, 151, 151, 151, 151, 156, 156, 170, 170, 172, 172, 174, 174, 174, 174, 175, 175, 176, 176, 181, 181, 182, 182, 183, 183, 186, 186, 187, 187, 192, 192]}, "dispersion_cm-1": {"(ζ, 0, 0)": {"ζ = 0": [0, 0, 0, 26, 27, 34, 34, 34, 35, 35, 37, 37, 39, 40, 42, 44, 45, 45, 46, 47, 47, 54, 55, 57, 58, 78, 80, 113, 113, 114, 115, 119, 122, 125, 127, 138, 140, 145, 145, 146, 146, 147, 148, 151, 151, 152, 156, 156, 164, 169, 169, 170, 171, 172, 172, 173, 175, 175, 178, 179, 180, 181, 182, 182, 182, 186, 186, 187, 188, 190, 196, 199], "ζ = 1/2*": [20, 32, 33, 34, 35, 35, 36, 37, 38, 38, 39, 39, 40, 41, 45, 45, 46, 49, 50, 51, 52, 53, 55, 55, 61, 94, 94, 99, 99, 101, 101, 116, 116, 125, 127, 128, 141, 145, 145, 148, 148, 149, 150, 150, 153, 153, 154, 155, 166, 169, 170, 172, 172, 174, 175, 175, 176, 177, 178, 181, 182, 183, 183, 184, 185, 185, 186, 187, 189, 189, 190, 193], "ζ = 1": [29, 29, 29, 29, 32, 32, 34, 34, 36, 36, 38, 38, 39, 39, 40, 40, 42, 42, 42, 42, 43, 43, 53, 53, 89, 89, 91, 91, 103, 103, 118, 118, 123, 123, 125, 125, 147, 147, 148, 148, 150, 150, 150, 150, 152, 152, 155, 155, 171, 171, 171, 171, 173, 173, 174, 174, 175, 175, 177, 177, 180, 180, 181, 181, 184, 184, 187, 187, 188, 188, 191, 191]}, "(0, ζ, 0)": {"ζ = 0": [0, 0, 0, 26, 27, 34, 34, 34, 35, 35, 37, 37, 39, 40, 42, 44, 45, 45, 46, 47, 47, 54, 55, 57, 58, 78, 80, 113, 113, 114, 115, 119, 122, 125, 127, 138, 143, 143, 145, 146, 146, 147, 147, 151, 151, 151, 156, 156, 167, 167, 169, 171, 171, 171, 172, 173, 174, 175, 178, 179, 180, 180, 181, 182, 182, 186, 187, 187, 188, 189, 196, 200], "ζ = 1/2*": [7, 12, 21, 22, 30, 31, 32, 33, 34, 35, 36, 37, 38, 39, 39, 41, 46, 46, 48, 51, 52, 54, 55, 56, 56, 63, 92, 112, 114, 114, 116, 117, 123, 124, 128, 136, 143, 144, 145, 146, 146, 147, 147, 150, 151, 151, 155, 156, 167, 167, 168, 169, 172, 172, 173, 174, 174, 174, 178, 178, 180, 180, 181, 181, 183, 185, 186, 187, 188, 189, 197, 200], "ζ = 1": [14, 14, 23, 23, 29, 29, 30, 30, 34, 34, 37, 37, 42, 42, 43, 43, 45, 45, 48, 48, 53, 53, 55, 55, 55, 55, 103, 103, 117, 117, 118, 118, 120, 120, 133, 133, 144, 144, 145, 145, 147, 147, 148, 148, 151, 151, 155, 155, 167, 167, 167, 167, 173, 173, 173, 173, 175, 175, 178, 178, 180, 180, 181, 181, 184, 184, 187, 187, 189, 189, 199, 199]}, "(0, 0, ζ)": {"ζ = 0": [0, 0, 0, 26, 27, 34, 34, 34, 35, 35, 37, 37, 39, 40, 42, 44, 45, 45, 46, 47, 47, 54, 55, 57, 58, 78, 80, 113, 113, 114, 115, 119, 122, 125, 127, 138, 140, 143, 145, 146, 147, 147, 150, 151, 151, 152, 155, 156, 164, 167, 169, 170, 171, 171, 172, 173, 175, 175, 177, 178, 180, 180, 181, 182, 182, 185, 187, 188, 189, 190, 196, 200], "ζ = 1/2*": [16, 22, 26, 26, 29, 31, 35, 35, 35, 37, 38, 38, 38, 40, 42, 43, 43, 45, 46, 48, 48, 49, 52, 52, 52, 93, 93, 110, 110, 111, 111, 116, 116, 117, 132, 132, 143, 144, 148, 149, 149, 149, 150, 151, 151, 152, 155, 155, 166, 168, 170, 171, 172, 172, 173, 174, 175, 176, 176, 177, 181, 182, 182, 183, 184, 185, 186, 187, 187, 187, 191, 198], "ζ = 1": [30, 30, 31, 31, 33, 33, 34, 34, 35, 35, 36, 36, 38, 38, 38, 38, 41, 41, 42, 42, 48, 48, 51, 51, 84, 84, 107, 107, 108, 108, 108, 108, 108, 108, 137, 137, 145, 145, 149, 149, 150, 150, 151, 151, 151, 151, 156, 156, 170, 170, 172, 172, 174, 174, 174, 174, 175, 175, 176, 176, 181, 181, 182, 182, 183, 183, 186, 186, 187, 187, 192, 192]}}, "density_of_states": {"bin_width_cm-1": 10, "percent_of_modes": [0, 1, 3, 14, 10, 6, 0, 1, 1, 2, 3, 5, 3, 1, 10, 7, 3, 14, 14, 3]}, "mean_frequency_cm-1": 116, "mean_frequency_by_element_cm-1": {"Cd": 98, "Te": 110, "Se": 146}, "debye_temperature_of_the_mean_frequency_K": 222, "widest_gap_cm-1": 8, "branch_groups": [{"branches": 48, "range_cm-1": [0, 156], "kinetic_energy_percent": {"Cd": 61, "Te": 24, "Se": 14}}, {"branches": 24, "range_cm-1": [164, 200], "kinetic_energy_percent": {"Se": 71, "Cd": 27}}], "zero_point_energy_meV_per_atom": 21.5, "vibrational_free_energy_meV_per_atom": {"50 K": 20, "100 K": 12, "200 K": -18, "298 K": -58, "600 K": -228, "1000 K": -513}, "vibrational_entropy_J_per_K_mol_atoms": {"50 K": 9.4, "100 K": 20.2, "200 K": 35.2, "298 K": 44.7, "600 K": 61.8, "1000 K": 74.5}, "isochoric_heat_capacity_J_per_K_mol_atoms": {"50 K": 11.8, "100 K": 19.3, "200 K": 23.2, "298 K": 24.1, "600 K": 24.7, "1000 K": 24.9}, "isochoric_specific_heat_at_298_K_J_per_g_K": 0.233, "mean_on_site_force_constant_N_per_m": {"Cd": 84, "Te": 112, "Se": 114}, "rms_displacement_along_one_axis_at_298_K_Å": {"Cd": 0.154, "Te": 0.136, "Se": 0.133}, "rms_displacement_along_one_axis_at_0_K_Å": {"Cd": 0.049, "Te": 0.043, "Se": 0.046}, "rms_displacement_by_axis_at_298_K_Å": {"Cd": {"a": 0.157, "b": 0.152, "c": 0.153}, "Te": {"a": 0.139, "b": 0.134, "c": 0.135}, "Se": {"a": 0.137, "b": 0.13, "c": 0.131}}}, "ground_state": {"method": "r²SCAN+rVV10", "program": "dft", "energy_above_hull_meV_per_atom": 8, "magnetic_order": "none"}, "notes_on_the_results": {"notes": ["The zone's boundary is listed only where a wave doubles the cell. The softest mode there has 55% of its kinetic energy on Cd, 24% on Se and 21% on Te, and moves the atoms mostly along a.", "The remaining notes are on the crystal's structure and ground state.", "The ground state's band edges weren't searched for again with spin–orbit coupling, so its gap with that may be too wide."]}, "run_times": {"this_property": ["r²SCAN+rVV10 single point, 166 runs: from 51 s (24 atoms, 96 k-points) to 13 min (48 atoms, 48 k-points) on 16 vCPUs, summing to 12 h.", "r²SCAN DFPT permittivity and Born charges with their ground state (24 atoms, 32 k-points, further k-points of its own for the field's response): 13 s on one H100 GPU.", "phonopy, phonon spectrum and thermal properties from given force constants (24 atoms): 5 s on 4 vCPUs (AMD EPYC).", "phonopy, phonon density of states from given force constants (24 atoms): 3 s on 4 vCPUs (AMD EPYC).", "phonopy, phonon dispersion from given force constants (24 atoms): 2 s on 4 vCPUs (AMD EPYC).", "Together these used 193 vCPU-hours and 13 s of an H100."]}}